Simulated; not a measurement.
{"formula": "Ba6PdAg", "space_group": "P-31c", "property": "surface energy and work function", "of": {"face": "(1 0 -1 1)", "terminations": ["Ba, with Ba at 0.51 Å and Ag at 0.75 Å beneath it as cut", "Ba, with Ba at 0.51 Å and Ba at 0.92 Å beneath it as cut"]}, "method": {"name": "r²SCAN on a slab", "program": "dft", "known_error": "In our r²SCAN tests on four faces of Fe and Ni, work functions were 0.25 to 1.0 eV too low, and Fe's mean surface energy matched measurement; other magnets' are untested."}, "notes": ["The slab was started in the crystal's magnetic order, and no other was tried at the face.", "The surface stress is rough: in our test on one face of a metal, it went from 0.8 to 1.9 N/m with the mesh and the thickness.", "The cut breaks 2.2 Ba–Ag (3.37 Å) and 1.5 Ba–Pd (3.19 Å) bonds per nm², for the two new faces together.", "The slab's two sides differ, so its energy and stress are their means, and any pair of numbers is in the order of the terminations.", "The slab is bare and stoichiometric. A learned potential (PET-OMat) chose its cut and starting positions, from which r²SCAN relaxed it, with its middle held. A reconstruction may have been missed, and no other thickness was tried.", "The remaining notes are on the crystal's structure and ground state.", "r²SCAN can give a metal moments that are too large, or that the real one lacks, and can choose the wrong order."], "caution": "Some of these results are doubtful; see the notes after them.", "structure": {"cell": {"a": 8.02, "c": 15.393}, "sites": [["Ba", "12i", 0.0002, 0.3228, 0.6209], ["Pd", "2b", 0, 0, 0], ["Ag", "2c", "1/3", "2/3", 0.25]], "relaxed_in": "r²SCAN", "starting_structure": "a calculated one from the Alexandria database", "slab": {"atoms": 32, "thickness_A": 12.7, "surface_cell": {"a": 8.02, "b": 17.36, "gamma": 76.6}}}, "values": {"mean_surface_energy_J_per_m2": 0.4, "work_function_eV": [2.32, 2.27], "mean_tensile_surface_stress_averaged_over_directions_N_per_m": 0.1, "outer_atoms_move_out_from_slab_middle_A": [{"Ba": -0.1}, {"Ba": -0.11}]}, "ground_state": {"method": "r²SCAN", "program": "dft", "energy_above_hull_meV_per_atom": 14, "magnetic_order": "ferromagnetic", "kind_of_order_is_decided_in_this_method": false}, "notes_on_the_results": {"notes": ["The atoms of so soft a crystal can stay where the learned potential left them, with forces under the limit, so the outer atoms' moves are unsure.", "Another cut of this face gives 0.41 J/m², as the mean of its two sides.", "Another cut of this face, which the learned potential puts about as low or lower, wasn't calculated to the end or failed a check.", "The remaining notes are on the crystal's structure and ground state.", "The magnetic order is undecided, since no order with opposed spins was tried."]}, "run_times": {"this_property": ["The learned potential PET-OMat, first guess at the structure, which DFT may not use (16 atoms): 8 s on 4 vCPUs (AMD EPYC).", "The learned potential PET-OMat, screening and relaxations of candidate slabs, 3 runs (at most 96 atoms): from 32 s (1 face) to 5.3 min (14 faces) on 16 vCPUs, summing to 7.3 min.", "r²SCAN relaxation in a fixed cell, 6 runs (spin-polarised, cell with vacuum): from 4.0 min (16 atoms, 25 k-points, 4 steps) to 40 min (32 atoms, 15 k-points, 5 steps) on 16 vCPUs, summing to 1.9 h.", "r²SCAN relaxation in a fixed cell (64 atoms, 9 k-points, spin-polarised, cell with vacuum, 29 steps): 1.8 h on 32 vCPUs (Intel Xeon).", "r²SCAN single point, 12 runs (spin-polarised): from 76 s (16 atoms, 245 k-points) to 35 min (32 atoms, 28 k-points, cell with vacuum) on 16 vCPUs, summing to 3.2 h.", "Together these used 141 vCPU-hours.", "These runs were for 7 cuts of its faces together."]}}